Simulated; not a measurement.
{"reaction": "Mg(dmamp)2 → Mg(dmamp) + dmamp", "what": "Loss of dmamp from bis(1-dimethylamino-2-methyl-2-propoxo)magnesium as a radical, in the gas", "ligands": {"dmamp": "1-dimethylamino-2-methyl-2-propoxo"}, "about": "Each species is calculated as one uncharged molecule in vacuum, in its lowest form found, whatever its form in a real solid, liquid or vapour. Molecules are chosen to fill series, and some have never been made.", "series": ["Loss of dmamp from M(dmamp)2 as a radical, in the gas", "Loss of X from MgX2 as a radical, in the gas"], "method": {"program": "The DFT code, in Gaussian basis sets, with all electrons and scalar relativity (X2C).", "structures": "Shapes, conformers and spins were searched with the learned potential OrbMol-v2. The lowest few of each spin were then relaxed in PBE0-D3(BJ), which also gave the harmonic vibrations. That used x2c-TZVPPall on C and H, and the energies' basis on other atoms.", "energies": "Single points on those structures, each with a search for lower electronic states, in x2c-TZVPPall (quadruple zeta from K on) with added diffuse functions, and with no counterpoise correction. Open shells are unrestricted, and so is a singlet where that lowers it. Each species has the spin that is lowest in ωB97M-V, which is the main method. ωB97M(2) is a double hybrid.", "CCSD(T)": "On restricted Hartree–Fock orbitals, in x2c-TZVPPall, plus MP2's change on going to x2c-QZVPPall with added diffuse functions. Hf to Hg instead have cc-pwCVTZ-PP and cc-pwCVQZ-PP, with core potentials. The valence is correlated, with any shells just under it, and the rest is frozen. It isn't extrapolated to a complete basis.", "thermal_terms": "An ideal gas at 1 bar, of rigid rotors with PBE0-D3(BJ)'s unscaled harmonic vibrations. The entropy of modes under about 100 cm⁻¹ is damped by Grimme's formula. Only one conformer counts, so entropies and free energies of floppy molecules are rough. All the methods share these terms, and the spin–orbit shift.", "charges_and_bond_orders": "Intrinsic charges and spin populations come from the DFT code's own form of intrinsic atomic orbitals, and bond orders are Wiberg–Mayer indices in similar orbitals.", "spin_orbit_coupling": "Only degenerate radicals' first-order lowering is counted, from their PBE0 orbitals, or for a free atom from the DFT code's built-in PBE atom."}, "check_against_measurements": "This reaction counts as unchecked, as the check had too few cases like it. On 36 measured main-group bond enthalpies (nearly all to H, halogens or alkyls, and none of them to Ga or In), ωB97M-V is off by a mean of 10 kJ/mol (3.1%), and passes the marks that were set beforehand.", "check_of_the_search": "Of 139 random reactions that were searched again, with 2.5 times the effort and other random starts, 0 of 263 species and 2 of 32 saddles came out over 4 kJ/mol lower. The largest fall in a barrier was 41 kJ/mol (13%). The reaction enthalpies moved by a mean of 0.1 kJ/mol (0.04%). That leaves out 1 whose repeat hadn't ended.", "doubts": ["Some of these results are doubtful; see the notes after them."], "products_less_reactants": {"enthalpy_at_298_K_kJ_per_mol": {"ωB97M-V": 499.8, "PBE0-D3(BJ)": 458.0, "r²SCAN-D4": 443.5, "ωB97M(2)": 487.4, "CCSD(T)": 509.1}, "agreement": "The 5 values agree on its sign. They span 66 kJ/mol, or 13% of ωB97M-V's.", "its_parts_kJ_per_mol": {"ωB97M-V electronic energy": 510.4, "spin–orbit shift": 0.0, "PBE0-D3(BJ) zero-point energy": -11.9, "heating to 298 K": 1.3}, "PBE0-D3(BJ)_entropy_at_298_K_J_per_mol_K": 228, "ωB97M-V_Gibbs_energy_at_1_bar_kJ_per_mol": {"298 K": 432, "500 K": 383, "700 K": 334}, "D3(BJ)_dispersion's_part_of_PBE0's_value_kJ_per_mol": 24.7}, "the_broken_bond_in_PBE0-D3(BJ)": {"ligand": "dmamp", "binds": "by 2 of its 2 possible donor atoms", "distances_Å": {"Mg–O": 1.879, "Mg–N": 2.171}, "sum_of_those_bonds'_orders": 0.36, "ligand's_intrinsic_charge_e": -0.81, "ligand's_Bader_charge_e": -0.86, "electronic_energy_to_part_the_unrelaxed_fragments_kJ_per_mol": 512, "their_relaxation_afterwards_kJ_per_mol": {"the rest": -2, "the ligand": -41}}, "ceilings_on_the_rate": {"method": "A rough ceiling, as no path was searched: the equilibrium constant, times the rate at which the two products would rejoin if every collision of hard spheres 5 Å across did so, and at most kT/h. A barrier to rejoining, a change of spin or the need to line up makes the real rate lower, perhaps by powers of ten. It's the forward rate alone, in the high-pressure limit, so a small molecule at a reactor's pressure can be far slower, and a surface far faster. The rates aren't checked against measurements, and an error of 10 kJ/mol changes one 8-fold at 300 °C. The methods share their entropies, whose error can be tenfold too, and isn't in the spread.", "200 °C": {"log10_of_the_rate_per_s": {"ωB97M-V": -33.3, "PBE0-D3(BJ)": -28.7, "r²SCAN-D4": -27.1, "ωB97M(2)": -32.0, "CCSD(T)": -34.4}, "spread_across_methods_in_powers_of_ten": 7.2, "in_ωB97M-V": {"set_by": "the products' parting", "ΔH_kJ_per_mol": 498, "log10_of_the_prefactor_of_exp(−ΔH/RT)_per_s": 21.7}}, "300 °C": {"log10_of_the_rate_per_s": {"ωB97M-V": -23.7, "PBE0-D3(BJ)": -19.8, "r²SCAN-D4": -18.5, "ωB97M(2)": -22.5, "CCSD(T)": -24.5}, "spread_across_methods_in_powers_of_ten": 6.0, "in_ωB97M-V": {"set_by": "the products' parting", "ΔH_kJ_per_mol": 497, "log10_of_the_prefactor_of_exp(−ΔH/RT)_per_s": 21.7}}, "400 °C": {"log10_of_the_rate_per_s": {"ωB97M-V": -16.9, "PBE0-D3(BJ)": -13.6, "r²SCAN-D4": -12.5, "ωB97M(2)": -15.9, "CCSD(T)": -17.6}, "spread_across_methods_in_powers_of_ten": 5.1, "in_ωB97M-V": {"set_by": "the products' parting", "ΔH_kJ_per_mol": 496, "log10_of_the_prefactor_of_exp(−ΔH/RT)_per_s": 21.7}}}, "species": [{"species": "Mg(dmamp)2", "name": "bis(1-dimethylamino-2-methyl-2-propoxo)magnesium", "formula": "C12H28MgN2O2", "spin": "singlet", "starts_relaxed": {"by the learned potential": 32, "by DFT, until clearly higher": 2}, "in_PBE0-D3(BJ)": {"bonds_to_the_centre": [{"ligand": "dmamp", "count": 2, "binds": "by 2 of its 2 possible donor atoms", "distances_Å": {"Mg–O": 1.879, "Mg–N": 2.171}, "sum_of_those_bonds'_orders": 0.36, "ligand's_intrinsic_charge_e": -0.81}], "angles_degrees": {"N–Mg–N": [130], "N–Mg–O": [86, 105], "O–Mg–O": [155]}, "centre's_charge_e": {"intrinsic": 1.63, "Bader": 1.72}, "dipole_moment_D": 3.52, "highest_filled_level_eV": -6.14, "orbital_gap_eV": 5.76, "zero_point_energy_kJ_per_mol": 1050.3, "entropy_at_298_K_J_per_mol_K": 617, "strongest_harmonic_infrared_bands_[cm⁻¹,km/mol]": [[703, 121], [1028, 118], [1244, 137], [3007, 203], [3037, 129]], "atoms_Å": "Mg 0.000 0.000 0.000; O 1.045 1.525 0.339; C 1.106 2.454 -0.679; C 1.263 3.861 -0.099; C 2.312 2.178 -1.585; C -0.237 2.457 -1.466; N -0.797 1.112 -1.686; C -0.324 0.487 -2.921; C -2.255 1.132 -1.701; H 0.446 4.066 0.597; H 2.201 3.918 0.455; H 1.269 4.633 -0.873; H 3.224 2.326 -1.005; H 2.323 1.142 -1.928; H 2.345 2.837 -2.457; H -0.956 2.991 -0.841; H -0.159 3.001 -2.417; H -0.696 1.028 -3.801; H 0.762 0.486 -2.954; H -0.670 -0.546 -2.954; H -2.628 0.110 -1.793; H -2.633 1.564 -0.775; H -2.645 1.723 -2.541; O -0.287 -1.805 -0.437; C -0.608 -2.639 0.614; C 0.659 -3.275 1.198; C -1.525 -3.764 0.134; C -1.416 -1.845 1.682; N -0.917 -0.478 1.909; C -1.997 0.438 2.256; C 0.110 -0.406 2.948; H 1.103 -3.924 0.441; H 0.459 -3.872 2.092; H 1.408 -2.520 1.442; H -1.840 -4.423 0.950; H -0.998 -4.363 -0.610; H -2.413 -3.341 -0.339; H -2.428 -1.742 1.283; H -1.492 -2.390 2.633; H -1.597 1.450 2.343; H -2.471 0.166 3.209; H -2.762 0.427 1.479; H -0.310 -0.655 3.931; H 0.916 -1.102 2.734; H 0.524 0.602 2.972"}}, {"species": "Mg(dmamp)", "name": "(1-dimethylamino-2-methyl-2-propoxo)magnesium", "formula": "C6H14MgNO", "spin": "doublet", "⟨S²⟩_in_ωB97M-V": 0.751, "starts_relaxed": {"by the learned potential": 24, "by DFT, until clearly higher": 1}, "in_PBE0-D3(BJ)": {"bonds_to_the_centre": [{"ligand": "dmamp", "count": 1, "binds": "by 2 of its 2 possible donor atoms", "distances_Å": {"Mg–O": 1.864, "Mg–N": 2.234}, "sum_of_those_bonds'_orders": 0.35, "ligand's_intrinsic_charge_e": -0.9}], "angles_degrees": {"N–Mg–O": [84]}, "centre's_charge_e": {"intrinsic": 0.89, "Bader": 0.91}, "centre's_intrinsic_spin_population": 0.87, "dipole_moment_D": 4.29, "highest_filled_level_eV": -4.32, "orbital_gap_eV": 2.83, "zero_point_energy_kJ_per_mol": 524.3, "entropy_at_298_K_J_per_mol_K": 434, "strongest_harmonic_infrared_bands_[cm⁻¹,km/mol]": [[648, 48], [1185, 50], [1245, 57], [3010, 80], [3137, 80]], "atoms_Å": "Mg 0.000 0.000 0.000; O 0.747 1.598 -0.600; C 2.030 1.944 -0.230; C 2.829 2.388 -1.458; C 2.005 3.118 0.756; C 2.772 0.702 0.341; N 1.922 -0.218 1.118; C 2.504 -1.556 1.138; C 1.718 0.234 2.492; H 2.364 3.276 -1.888; H 3.869 2.625 -1.213; H 2.816 1.599 -2.213; H 3.003 3.377 1.117; H 1.365 2.914 1.614; H 1.585 3.987 0.248; H 3.654 0.988 0.931; H 3.126 0.126 -0.517; H 3.488 -1.560 1.624; H 1.845 -2.236 1.680; H 2.620 -1.927 0.119; H 2.675 0.345 3.018; H 1.106 -0.494 3.028; H 1.204 1.192 2.506"}}, {"species": "dmamp", "name": "1-dimethylamino-2-methyl-2-propoxyl radical", "formula": "C6H14NO", "smiles": "CN(C)CC(C)(C)[O]", "spin": "doublet", "⟨S²⟩_in_ωB97M-V": 0.758}], "notes_on_the_results": {"doubts": ["The DFT code warned of dmamp in CCSD(T) (large singles), so that method's value is less sure."]}, "run_times": ["search over shapes, conformers and spins, with the learned potential OrbMol-v2, 3 runs (22 to 45 atoms): 50 to 274 s each on 4 vCPUs (AMD EPYC).", "PBE0-D3(BJ) relaxations and vibrations, in the DFT code (45 atoms): 1,071 s on 16 vCPUs (Intel Xeon).", "single points in four functionals, with PBE0's charges and bond orders, in the DFT code (45 atoms): 666 s on 16 vCPUs (Intel Xeon).", "PBE0-D3(BJ) relaxations and vibrations, in the DFT code, 2 runs (22 to 23 atoms): 129 to 243 s each on 8 vCPUs (AMD EPYC).", "single points in four functionals, with PBE0's charges and bond orders, in the DFT code, 2 runs (22 to 23 atoms): 93 to 153 s each on 8 vCPUs (AMD EPYC).", "CCSD(T) in a triple-zeta basis, and MP2 in a quadruple-zeta one, in the DFT code, 2 runs (23 to 45 atoms): 62 to 187 s each on one H200.", "CCSD(T) in a triple-zeta basis, and MP2 in a quadruple-zeta one, in the DFT code, in which at least one calculation stopped for want of memory (22 atoms): 692 s on 16 vCPUs (AMD EPYC).", "CCSD(T) in a triple-zeta basis, and MP2 in a quadruple-zeta one, in the DFT code (22 atoms): 1,587 s on 32 vCPUs (AMD EPYC).", "PBE0-D3(BJ) single points of the two unrelaxed fragments, in the DFT code (22 atoms): 18 s on 16 vCPUs (AMD EPYC)."]}